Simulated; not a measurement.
{"material": "amorphous SiO₂/largely crystalline HfO₂ with an oxide layer of 75% Y and 25% Ge", "family": "dipole layers between amorphous silica and largely crystalline hafnia", "design": {"dopant": "Y", "codopant": "Ge", "share": 25}, "added_cations_1e14_per_cm2": {"Ge": 1.81, "Y": 5.44}, "method": "Learned potentials made this structure. NEP89 quenched the two films, and PET-MAD relaxed them, and then, with every mass set to 25 u, melted the middle of the stack at 5000 K, held it at 3200 K for 4.5 ps, cooled it to 1400 K in 9 ps and then to 100 K, and relaxed it. r²SCAN at 500 eV (PAW, Γ point, dipole correction) then relaxed it for up to 12 steps, towards 0.12 eV/Å. Atoms tagged 0 stayed where the potentials put them, and those tagged 2 moved as one body. The undoped stacks' and crystalline oxides' values were calculated beforehand in the DFT code, with the same PAW files. A threshold shift is the vacuum step of a blank, which is the same stack with a layer of HfO₂, less this stack's.", "check_against_measurements": "This method missed its check: for six elements, differences between mean shifts were 0.32 V off, where 0.25 was allowed and predicting no change gives 0.44. That supports a large change's direction, and not its size. The other quantities are unchecked. No measured shift was compared for Ge. Measured with Y alone, in other stacks: −0.14 V for 0.1 nm of its oxide, and −0.22 V for 0.7 nm (Zheng et al., IEEE Transactions on Electron Devices, 2022).", "limits": "There is no silicon channel, gate metal or fixed charge, and the layer was put at the interface by hand. The potentials have no explicit long-range electrostatics. PET-MAD's energies favour large dipoles more than r²SCAN's do, so it probably exaggerates differences between layers. The slab's free faces can set its gap. The melt's height is fixed by an assumed volume for each oxide, which the added thickness mostly repeats.", "note": "This is one small glass. Its step scatters from glass to glass by 0.6 to 1.2 V, depending on the layer, so only the mean of many is a prediction. A state's shares are as the DFT code divides it among the atoms, and another division would give other shares.", "zero_of_the_shifts": "The blank only adds HfO₂ to HfO₂, which should shift nothing, yet its vacuum step lies 0.26 ± 0.05 V from that of the stack with no layer, for an unknown cause. So the zero of these shifts is unsure by about that much, and those from the blank were mostly more negative than the measured ones.", "threshold_shift_of_all_cells_V": {"mean": -0.322, "standard_error": 0.075, "cells": 128, "mean_from_the_stack_with_no_layer": -0.057}, "r2SCAN": {"vacuum_step_hafnia_less_silica_eV": -0.89, "slab_gap_eV": 3.847, "highest_filled_state_shares": {"O": 0.95, "Si": 0.0, "Hf": 0.05, "Y": 0.0, "Ge": 0.0}, "lowest_empty_state_shares": {"O": 0.45, "Si": 0.0, "Hf": 0.54, "Y": 0.01, "Ge": 0.0}, "threshold_shift_V": -0.703, "largest_force_left_eV_per_angstrom": 0.101, "dopants": {"Ge": {"effective_coordination_number": 3.99, "oxygen_bond_angstrom": 1.755, "share_of_its_oxygens_on_Si": 0.38, "share_of_its_oxygens_on_Hf": 0.25}, "Y": {"effective_coordination_number": 4.86, "oxygen_bond_angstrom": 2.262, "share_of_its_oxygens_on_Si": 0.38, "share_of_its_oxygens_on_Hf": 0.58}}, "Si_O_Si_bridges": 43, "oxygens_on_one_Si": 11, "O_O_bonds": 0}, "structure_from_the_learned_potentials": {"cell_angstrom": [10.5, 10.5, 29.0], "elements": "O O O Si O O Si O O Si Si Si O O Si Si O Si O Si O Si Si Si O O Si O Si O O O Si Si O O Si O O Si O O Si O O O O O O O O O O Si O Si Si O O Si O O O O O O O O Si O O O O O O O Hf Hf Hf Hf Hf Hf O Hf O Hf O O O O Hf O Hf O O O Hf O O Hf O O O O O O Hf Hf O O O O Hf Hf O O O O O O O O O O Hf O O O O O Hf Hf Hf Hf O Hf O Hf O O O O O Hf O O Y O Ge O O Y O O Y Y O O Y O Y Ge O O O", "tags": "100100001000001110111101111100100010100001000010111100110001100001110101211222212111111212221122221122111111212121212111212221212211222212121221111111111111111111111", "positions_angstrom": [[0.302, 0.799, 12.59], [1.394, 6.51, 7.391], [8.62, 4.161, 5.134], [9.362, 6.079, 10.384], [8.257, 10.079, 8.673], [5.277, 7.773, 5.605], [3.845, 8.242, 6.173], [9.301, 0.424, 6.572], [5.334, 8.263, 10.17], [4.896, 7.31, 8.884], [1.675, 0.043, 8.759], [8.517, 4.153, 8.261], [9.757, 8.275, 7.305], [2.667, 0.768, 7.722], [8.538, 10.354, 10.259], [7.185, 2.439, 11.079], [6.161, 1.914, 12.197], [6.628, 7.547, 6.459], [4.322, 5.931, 9.444], [0.837, 10.224, 11.546], [3.929, 2.124, 9.788], [7.344, 5.264, 12.311], [4.367, 3.67, 6.176], [5.941, 8.96, 11.524], [9.946, 9.711, 10.768], [8.205, 6.528, 11.466], [10.226, 5.75, 12.961], [4.786, 9.998, 12.055], [2.022, 5.938, 6.008], [6.277, 7.185, 8.026], [8.469, 1.423, 10.812], [3.202, 4.806, 6.042], [3.911, 0.792, 6.711], [8.727, 9.536, 7.223], [6.477, 2.608, 9.612], [3.847, 7.892, 7.777], [1.142, 8.174, 13.704], [3.892, 2.138, 5.753], [4.679, 3.568, 7.766], [0.535, 7.675, 8.111], [0.061, 2.708, 6.302], [0.809, 4.801, 13.683], [7.195, 4.681, 5.804], [7.486, 8.92, 6.391], [1.434, 8.998, 8.355], [0.747, 5.16, 5.291], [7.338, 9.689, 11.105], [3.81, 9.864, 5.931], [10.278, 7.051, 9.468], [7.964, 3.677, 11.844], [6.057, 5.136, 11.258], [1.409, 2.827, 10.941], [7.202, 4.192, 7.342], [10.064, 4.243, 5.953], [8.79, 5.235, 13.508], [4.493, 5.494, 11.013], [5.148, 2.332, 8.694], [7.341, 6.294, 5.743], [0.371, 0.977, 8.558], [3.0, 2.736, 11.008], [1.923, 0.053, 10.363], [2.702, 7.331, 5.419], [9.688, 4.899, 7.404], [8.979, 2.593, 8.378], [5.714, 4.137, 5.326], [10.407, 5.301, 11.401], [3.598, 4.205, 11.291], [8.496, 4.969, 9.601], [9.943, 1.676, 7.426], [3.976, 6.675, 11.943], [5.21, 1.019, 7.707], [6.423, 8.257, 12.932], [10.038, 0.813, 23.866], [0.949, 9.381, 17.767], [8.01, 4.935, 17.772], [1.289, 3.206, 21.851], [3.042, 4.624, 22.332], [1.289, 1.961, 23.438], [8.295, 7.206, 23.442], [7.52, 0.772, 18.486], [6.541, 4.625, 22.331], [8.317, 8.261, 19.8], [4.944, 3.866, 17.871], [6.156, 5.49, 18.472], [2.357, 3.416, 15.627], [1.727, 5.314, 15.437], [6.404, 1.882, 19.568], [8.3, 8.455, 21.859], [5.919, 6.352, 16.574], [1.291, 5.734, 22.051], [10.042, 9.87, 22.344], [1.293, 8.455, 21.858], [1.476, 3.156, 19.734], [8.899, 9.95, 19.128], [10.045, 8.502, 23.821], [3.04, 8.504, 23.814], [8.29, 1.959, 23.436], [3.039, 3.256, 23.807], [4.353, 6.699, 18.813], [4.852, 8.48, 19.74], [10.04, 3.255, 23.812], [4.79, 0.485, 22.048], [6.728, 7.287, 19.276], [6.512, 9.618, 20.129], [6.216, 4.565, 20.207], [3.054, 4.3, 20.197], [3.964, 7.192, 16.901], [4.561, 10.38, 16.18], [4.792, 5.738, 22.043], [3.798, 5.568, 15.479], [6.538, 3.255, 23.802], [3.19, 1.796, 19.544], [3.039, 9.872, 22.341], [2.31, 0.046, 18.651], [3.045, 6.061, 23.86], [0.915, 3.928, 17.854], [8.293, 0.482, 22.052], [0.838, 1.448, 18.754], [6.976, 3.27, 15.465], [9.699, 7.199, 18.66], [3.04, 0.815, 23.863], [10.271, 5.79, 16.282], [1.288, 0.483, 22.054], [4.788, 3.212, 21.848], [6.54, 9.873, 22.34], [1.944, 6.922, 16.861], [6.542, 6.062, 23.859], [8.635, 7.86, 15.768], [8.296, 3.206, 21.85], [8.293, 5.735, 22.048], [0.081, 7.963, 16.744], [4.792, 3.01, 19.776], [4.789, 1.961, 23.432], [4.794, 7.208, 23.438], [10.041, 6.06, 23.864], [10.042, 4.621, 22.336], [6.21, 0.267, 17.128], [1.292, 7.207, 23.443], [2.915, 0.836, 16.837], [6.543, 8.504, 23.812], [3.178, 9.572, 20.222], [4.792, 8.46, 21.856], [6.538, 0.815, 23.861], [9.873, 5.192, 18.333], [4.764, 1.18, 14.586], [4.091, 9.132, 17.892], [0.803, 2.096, 16.558], [0.451, 8.988, 14.938], [4.772, 1.063, 12.816], [8.742, 1.729, 17.16], [4.399, 8.568, 15.393], [10.356, 2.835, 12.412], [9.826, 2.564, 14.855], [7.928, 0.476, 14.641], [4.715, 6.992, 13.815], [4.644, 3.492, 15.761], [2.197, 7.075, 14.172], [6.452, 5.571, 13.702], [8.455, 9.046, 14.014], [10.276, 7.359, 13.168], [7.854, 5.642, 15.566], [8.23, 2.01, 15.444], [3.315, 1.868, 12.381], [10.275, 4.435, 20.132], [1.564, 9.054, 12.427]]}, "structure_after_r2SCAN": {"cell_angstrom": [10.5, 10.5, 29.0], "elements": "O O O Si O O Si O O Si Si Si O O Si Si O Si O Si O Si Si Si O O Si O Si O O O Si Si O O Si O O Si O O Si O O O O O O O O O O Si O Si Si O O Si O O O O O O O O Si O O O O O O O Hf Hf Hf Hf Hf Hf O Hf O Hf O O O O Hf O Hf O O O Hf O O Hf O O O O O O Hf Hf O O O O Hf Hf O O O O O O O O O O Hf O O O O O Hf Hf Hf Hf O Hf O Hf O O O O O Hf O O Y O Ge O O Y O O Y Y O O Y O Y Ge O O O", "tags": "100100001000001110111101111100100010100001000010111100110001100001110101211222212111111212221122221122111111212121212111212221212211222212121221111111111111111111111", "positions_angstrom": [[0.41, 0.708, 12.579], [1.394, 6.51, 7.391], [8.62, 4.161, 5.134], [9.374, 6.074, 10.352], [8.257, 10.079, 8.673], [5.277, 7.773, 5.605], [3.845, 8.242, 6.173], [9.301, 0.424, 6.572], [5.345, 8.246, 10.144], [4.896, 7.31, 8.884], [1.675, 0.043, 8.759], [8.517, 4.153, 8.261], [9.757, 8.275, 7.305], [2.667, 0.768, 7.722], [8.571, 10.278, 10.262], [7.209, 2.369, 11.024], [6.187, 1.871, 12.149], [6.628, 7.547, 6.459], [4.332, 5.898, 9.371], [0.899, 10.128, 11.528], [3.954, 2.086, 9.786], [7.382, 5.179, 12.214], [4.367, 3.67, 6.176], [5.968, 8.885, 11.503], [9.992, 9.65, 10.75], [8.226, 6.51, 11.446], [10.294, 5.625, 12.87], [4.828, 9.951, 11.981], [2.022, 5.938, 6.008], [6.277, 7.185, 8.026], [8.487, 1.342, 10.799], [3.202, 4.806, 6.042], [3.911, 0.792, 6.711], [8.727, 9.536, 7.223], [6.503, 2.57, 9.57], [3.847, 7.892, 7.777], [1.208, 8.017, 13.633], [3.892, 2.138, 5.753], [4.679, 3.568, 7.766], [0.535, 7.675, 8.111], [0.061, 2.708, 6.302], [0.854, 4.626, 13.553], [7.195, 4.681, 5.804], [7.486, 8.92, 6.391], [1.434, 8.998, 8.355], [0.747, 5.16, 5.291], [7.407, 9.565, 11.122], [3.81, 9.864, 5.931], [10.283, 7.064, 9.46], [7.986, 3.617, 11.737], [6.087, 5.12, 11.156], [1.439, 2.778, 10.892], [7.202, 4.192, 7.342], [10.064, 4.243, 5.953], [8.848, 5.116, 13.388], [4.514, 5.449, 10.927], [5.148, 2.332, 8.694], [7.341, 6.294, 5.743], [0.371, 0.977, 8.558], [3.021, 2.698, 10.996], [1.964, 0.017, 10.35], [2.702, 7.331, 5.419], [9.688, 4.899, 7.404], [8.979, 2.593, 8.378], [5.714, 4.137, 5.326], [10.435, 5.245, 11.293], [3.648, 4.156, 11.276], [8.463, 5.008, 9.567], [9.943, 1.676, 7.426], [3.981, 6.642, 11.831], [5.21, 1.019, 7.707], [6.398, 8.128, 12.886], [10.183, 0.483, 23.623], [1.044, 9.068, 17.68], [8.072, 4.673, 17.578], [1.434, 2.876, 21.607], [3.186, 4.293, 22.088], [1.434, 1.631, 23.195], [8.44, 6.875, 23.198], [7.617, 0.435, 18.23], [6.686, 4.294, 22.087], [8.404, 7.949, 19.566], [5.034, 3.57, 17.644], [6.208, 5.204, 18.267], [2.455, 3.14, 15.396], [1.763, 5.024, 15.342], [6.493, 1.544, 19.308], [8.445, 8.125, 21.615], [5.947, 6.101, 16.389], [1.436, 5.404, 21.808], [10.187, 9.539, 22.101], [1.437, 8.125, 21.614], [1.604, 2.902, 19.477], [8.997, 9.57, 18.755], [10.19, 8.172, 23.577], [3.185, 8.174, 23.571], [8.435, 1.628, 23.193], [3.183, 2.926, 23.563], [4.42, 6.424, 18.631], [4.972, 8.192, 19.525], [10.184, 2.924, 23.568], [4.934, 0.155, 21.804], [6.809, 6.975, 19.083], [6.654, 9.317, 19.891], [6.338, 4.24, 19.968], [3.193, 4.009, 19.953], [3.981, 6.95, 16.751], [4.624, 10.116, 15.996], [4.937, 5.408, 21.8], [3.815, 5.34, 15.326], [6.683, 2.925, 23.559], [3.3, 1.502, 19.326], [3.183, 9.542, 22.097], [2.406, -0.228, 18.466], [3.19, 5.731, 23.616], [1.043, 3.701, 17.563], [8.437, 0.152, 21.808], [0.947, 1.209, 18.502], [7.07, 3.062, 15.257], [9.796, 6.87, 18.488], [3.185, 0.485, 23.619], [10.292, 5.572, 16.09], [1.433, 0.153, 21.81], [4.932, 2.881, 21.604], [6.685, 9.542, 22.096], [1.978, 6.64, 16.752], [6.687, 5.731, 23.615], [8.68, 7.672, 15.628], [8.441, 2.876, 21.606], [8.438, 5.404, 21.804], [0.133, 7.724, 16.617], [4.914, 2.69, 19.54], [4.934, 1.631, 23.189], [4.938, 6.878, 23.194], [10.186, 5.729, 23.62], [10.187, 4.291, 22.092], [6.334, -0.097, 16.873], [1.437, 6.876, 23.199], [2.95, 0.521, 16.628], [6.688, 8.173, 23.568], [3.302, 9.276, 20.011], [4.936, 8.13, 21.612], [6.683, 0.485, 23.617], [9.95, 4.891, 18.104], [4.84, 1.04, 14.503], [4.199, 8.876, 17.706], [0.935, 1.796, 16.302], [0.552, 8.829, 14.878], [4.808, 0.998, 12.744], [8.816, 1.454, 16.938], [4.382, 8.335, 15.221], [10.377, 2.716, 12.356], [9.897, 2.404, 14.688], [8.029, 0.3, 14.39], [4.734, 6.77, 13.717], [4.759, 3.305, 15.525], [2.215, 6.867, 14.074], [6.491, 5.389, 13.606], [8.454, 8.823, 13.853], [10.327, 7.232, 13.093], [7.92, 5.452, 15.426], [8.311, 1.806, 15.248], [3.351, 1.826, 12.36], [10.405, 4.129, 19.887], [1.615, 8.921, 12.361]]}, "run_times": ["melt and quench of 2 cells with the learned potential PET-MAD, 64 runs (165 atoms): 2,286 to 6,324 s each on 4 vCPUs (AMD EPYC, Intel Xeon).", "r²SCAN relaxation, 128 runs (165 atoms): 93 to 1,275 s each on 16 vCPUs (AMD EPYC, Intel Xeon).", "HSE06 single point, 4 runs (165 atoms): 415 to 929 s each on 16 vCPUs (AMD EPYC, Intel Xeon)."]}